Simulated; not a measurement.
{"property": "how strain changes a point defect's energies", "host": "B2 RuAl", "formula": "RuAl", "defect": "Hf on a site of Al", "symbol": "Hf_Al", "method": "Plane-wave PAW DFT, in a supercell of 128 sites with 6×6×6 k-points, Methfessel–Paxton smearing of 0.2 eV and the defect's own symmetry, at 0 K and without vibrations, dispersion or spin–orbit coupling. It started on that site and was rattled and relaxed, and no other site was searched. PBEsol relaxed the atoms to 0.005 eV/Å without strain, and to 0.01 at each strain of the series. r²SCAN and RPBE each moved the atoms again, without strain. Each method has its own lattice and elastic constants, and its cutoff's middle is 390 eV in PBEsol, 450 eV in r²SCAN and 390 eV in RPBE. Each relaxed cell was searched for lower electronic states of that symmetry. A strained one starts from the unstrained structure and magnetic order, so another form may come lower under strain. Dipoles come from the stress less the perfect supercell's, averaged over the defect's own symmetry.", "known_error": "On about 4×4×4 k-points the main method (PBEsol, or RPBE in Fe, Co and Ni) missed 63 measured volumes of solutes and vacancies in elemental metals by just over 25% of their mean size on average, with every clear sign right, which narrowly fails a mark that was set beforehand. It was worst in iron and for both vacancies that were checked, whose contractions came out about twice the measured ones. No compound was checked. The series' departures from straight lines depend on the k-mesh, and are unsure.", "definitions": "Strain and stress are positive in tension. The conventional cell's a lies along x and its b in the plane of x and y, and tensors are listed as xx, yy, zz, yz, xz and xy. The elastic dipole is minus the formation energy's slope in the strain, with the atoms' chemical potentials fixed. The relaxation volume is that energy's slope in the pressure, where 1 Å³ is 6.24 meV/GPa. It's the crystal's change of volume at a fixed number of sites. An atom's listed neighbours are only its nearest, and may leave out bonds that are over about a tenth longer. Under biaxial strain the crystal is a film on the named plane with a free face, and under uniaxial stress a bar along the named direction with free sides, both by linear elasticity.", "notes": [], "host_crystal": {"space_group": "Pm-3m", "a_b_c_Å": {"PBEsol": [2.976, 2.976, 2.976], "r²SCAN": [2.983, 2.983, 2.983], "RPBE": [3.021, 3.021, 3.021]}, "volume_per_atom_Å3": {"PBEsol": 13.18, "r²SCAN": 13.27, "RPBE": 13.79}, "bulk_modulus_GPa": {"PBEsol": 219, "r²SCAN": 221, "RPBE": 194}, "elastic_constants_in_PBEsol_GPa": {"C11": 337, "C12": 160, "C44": 136}}, "structure_in_PBEsol": {"point_group_within_0.04_Å": "m-3m", "in_words": "One Hf has 8 Ru at 2.65 Å, and lies on a site of Al, which in the perfect crystal has 8 neighbours at a mean 2.58 Å.", "nearest_atoms_Å": ["Hf 0.00 0.00 0.00", "Ru -1.53 -1.53 -1.53", "Ru -1.53 -1.53 1.53", "Ru 1.53 -1.53 -1.53", "Ru 1.53 -1.53 1.53", "Ru -1.53 1.53 -1.53", "Ru 1.53 1.53 -1.53", "Ru -1.53 1.53 1.53", "Ru 1.53 1.53 1.53"]}, "Bader_charges_and_volumes_in_PBEsol": "Hf +1.43 e and 11.7 Å³; the perfect host's Al +1.95 e and 5.3 Å³; the perfect host's Ru -1.95 e and 21.1 Å³", "elastic_dipole_eV": {"PBEsol": [10.0, 10.0, 10.0, 0.0, 0.0, 0.0], "r²SCAN": [10.6, 10.6, 10.6, 0.0, 0.0, 0.0], "RPBE": [9.7, 9.7, 9.7, 0.0, 0.0, 0.0]}, "relaxation_volume_Å3": {"PBEsol": 7.3, "r²SCAN": 7.7, "RPBE": 8.0}, "slopes_of_the_formation_energy": {"meV_per_%_of_biaxial_strain": {"(0 0 1)": {"PBEsol": -105, "r²SCAN": -115, "RPBE": -103}}, "meV_per_%_of_strain_under_uniaxial_stress": {"[1 0 0]": {"PBEsol": -35, "r²SCAN": -39, "RPBE": -35}}}, "agreement_of_the_methods": "Each of the defect's volumes and slopes has 3 methods. Of the 3 that aren't close to zero, they agree on every sign, and their range is a median 10% of the largest size.", "series_in_PBEsol": {"hydrostatic_pressure": {"volume_change_%": [-1.5, 0.0, 1.5], "pressure_GPa": [3.41, 0.0, -3.17], "defect": {"change_in_formation_energy_meV": [154, 0, -146], "mean_distance_from_Hf_to_its_8_nearest_Ru_Å": [2.64, 2.654, 2.667]}}, "biaxial_strain_on_(0 0 1)": {"strain_%": [-2.0, -1.0, 0.0, 1.0, 2.0], "stress_GPa": [-7.35, -3.56, 0.0, 3.35, 6.53], "volume_change_per_unit_strain": 1.05, "defect": {"change_in_formation_energy_meV": [236, 111, 0, -98, -181], "mean_distance_from_Hf_to_its_8_nearest_Ru_Å": [2.636, 2.645, 2.654, 2.664, 2.673]}}, "uniaxial_stress_along_[1 0 0]": {"strain_%": [-1.0, 0.0, 1.0], "stress_GPa": [-2.4, 0.0, 2.28], "volume_change_per_unit_strain": 0.36, "defect": {"change_in_formation_energy_meV": [38, 0, -33], "mean_distance_from_Hf_to_its_8_nearest_Ru_Å": [2.651, 2.654, 2.657]}}}, "run_times": ["PBEsol relaxation, in the DFT code (128 atoms): 25 s on 32 vCPUs (AMD EPYC).", "PBEsol relaxation and search for lower states of the perfect supercell, in the DFT code (128 atoms): 69 s on 32 vCPUs (AMD EPYC).", "PBEsol relaxation and search for lower states, in the DFT code (128 atoms): 232 s on 32 vCPUs (Intel Xeon).", "PBEsol relaxations and searches for lower states under strain of the perfect supercell, in the DFT code, 3 runs (128 atoms): 167 to 805 s each on 32 vCPUs (AMD EPYC).", "PBEsol relaxations and searches for lower states under strain, in the DFT code, 3 runs (128 atoms): 686 to 1,471 s each on 32 vCPUs (AMD EPYC, Intel Xeon).", "r²SCAN relaxation and search for lower states of the perfect supercell, in the DFT code (128 atoms): 114 s on 32 vCPUs (AMD EPYC).", "r²SCAN relaxation and search for lower states, in the DFT code (128 atoms): 872 s on 32 vCPUs (Intel Xeon).", "RPBE relaxation and search for lower states of the perfect supercell, in the DFT code (128 atoms): 80 s on 32 vCPUs (AMD EPYC).", "RPBE relaxation and search for lower states, in the DFT code (128 atoms): 605 s on 32 vCPUs (Intel Xeon)."]}